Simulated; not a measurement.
{"formula": "Li", "space_group": "Im-3m", "property": "the elastic constants, and the bulk, shear and Young's moduli", "method": {"name": "small strains, starting from the crystal as relaxed in vdW-DF2", "program": "VASP 6.6.1", "run_in": "vdW-DF2", "as_run": ["VASP strained the relaxed crystal, in vdW-DF2."], "in_general": "The cell is strained slightly along each independent direction, its atoms are relaxed, and the elastic constants are read from the stresses, in the ground state's own method and magnetic order. The moduli are Hill's means for a dense polycrystal at 0 K. They say how a perfect crystal gives at first, and nothing of when it yields or breaks. Our DFT code, VASP or ABINIT gives the forces and stresses, and our own scripts fit the constants to them. Outside our DFT code they also relax the atoms, and they correct VASP's stress for its cutoff."}, "notes": ["VASP strained the relaxed crystal, in vdW-DF2."], "caution": "Some of these results are doubtful; see the notes after them.", "values": {"bulk_modulus_in_GPa": 15, "shear_modulus_in_GPa": 4.3, "Young's_modulus_in_GPa": 12}, "structure": {"cell": {"a": 3.393}, "sites": [["Li", "2a", 0, 0, 0]], "relaxed_in": "vdW-DF2", "starting_structure": "a measured one from the Crystallography Open Database"}, "notes_on_the_results": {"notes": ["Elastic constants in GPa (atoms relaxed under strains of about 2%): C₁₁ = 15.5, C₁₂ = 14.2, C₄₄ = 11.4.", "A polycrystal, by Hill's mean: bulk modulus 14.6 GPa, shear modulus 4.3 GPa, Young's modulus 11.8 GPa, Poisson's ratio 0.37. The crystal is so anisotropic that the mean is only a rough guide, since Reuss's and Voigt's bounds put the shear modulus between 1.5 and 7.1 GPa."]}, "run_times": {"this_calculation": ["The learned potential PET-OMat, finite-difference Hessian to precondition DFT's relaxation, 2 runs (1 atom): 1 s each on 4 vCPUs (AMD EPYC).", "VASP, vdW-DF2 relaxation in a fixed cell for the elastic constants, 2 runs (1 atom, 28×28×28 k-mesh, 1 step): 2.7 to 2.8 min each on 4 vCPUs (Intel Xeon).", "Together these used 22 vCPU-minutes."]}}